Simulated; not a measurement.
{"formula": "BaMgVF6", "space_group": "P-31c", "property": "electric field gradients and quadrupole couplings", "method": {"name": "r²SCAN+U (U = 1 eV on V)", "program": "dft", "known_error": "In our tests on 74 crystals, none a known magnet or with a U, 83 quadrupole couplings lay typically 10% from the measured ones, but small ones can be far off, and in four salts with nearly degenerate d orbitals Fe's Mössbauer splittings were mostly 1.6 to 3 times too large."}, "notes": ["The gradients are for atoms at rest. Vzz is the tensor's principal value of largest size. A coupling is the size of eQVzz/h, for the isotope's tabulated quadrupole moment Q (Stone, IAEA, INDC(NDS)-0833, 2021).", "The gradients are those of the magnetic state, whose order, uneven filling of the orbitals or slight distortion can give a site a gradient or an asymmetry that the structure's symmetry forbids. Where it makes a site's atoms differ, the largest is given. An NQR line leaves out the hyperfine field of that order, which would split it.", "The remaining notes are on the crystal's structure and ground state.", "In our tests on five chlorides and bromides, the gap in r²SCAN with a U was up to 1.5 eV too narrow. We have tested no fluoride, whose gap may be several eV too narrow.", "r²SCAN+U can choose the wrong magnetic order, or give one to a crystal that really has none."], "caution": "Some of these results are doubtful; see the notes after them.", "values": {"sites": {"Ba": {"Vzz_1e21_V_per_m2": -8.01, "asymmetry": 0.0, "isotope": "137Ba", "quadrupole_coupling_size_MHz": 45.7, "highest_NQR_line_MHz": 22.9}, "Mg": {"Vzz_1e21_V_per_m2": 0.2, "asymmetry": 0.0, "isotope": "25Mg", "quadrupole_coupling_size_MHz": 0.979, "highest_NQR_line_MHz": 0.294}, "V": {"Vzz_1e21_V_per_m2": 0.9, "asymmetry": 0.0, "Vzz_axis": "along c", "isotope": "51V", "quadrupole_coupling_size_MHz": 1.13, "highest_NQR_line_MHz": 0.243}, "F": {"Vzz_1e21_V_per_m2": -3.2, "asymmetry": 0.9}}}, "structure": {"cell": {"a": 5.41, "c": 11.091}, "sites": [["Ba", "2b", 0, 0, 0], ["Mg", "2c", "1/3", "2/3", 0.25], ["V", "2d", "2/3", "1/3", 0.25], ["F", "12i", 0.0132, 0.3782, 0.1498]], "relaxed_in": "r²SCAN+U (U = 1 eV on V)", "starting_structure": "a calculated one from the Alexandria database"}, "ground_state": {"method": "r²SCAN+U", "program": "dft", "energy_above_hull_meV_per_atom": 30, "magnetic_order": "ferromagnetic", "kind_of_order_is_decided_in_this_method": false}, "notes_on_the_results": {"notes": ["By Löwdin's projections, V's d orbitals hold 3.50 electrons, and dxy + dx²−y² − (dxz + dyz)/2 − dz² is −0.04, with z along the axis of Vzz. These counts move charge from anions to cations, so they compare only between sites with like neighbours, and to about 0.03 electron. A positive imbalance makes Vzz more positive, but uneven p orbitals, which aren't counted, often outweigh it.", "Where the asymmetry is near 1, Vzz's sign and axis say little.", "The remaining notes are on the crystal's structure and ground state.", "The magnetic order is undecided, since the lowest states are too close to rank with confidence.", "The gap depends on the order: in r²SCAN+U and on the same k-points, another state, with opposed spins and no net moment, has a gap that is 0.10 eV wider."]}, "run_times": {"this_property": ["r²SCAN+U single point with electric field gradients (18 atoms, 196 k-points, spin-polarised): 15 s on 16 vCPUs (AMD EPYC).", "r²SCAN+U single point (18 atoms, 196 k-points, spin-polarised): 20 s on 16 vCPUs (AMD EPYC).", "Together these used 9.3 vCPU-minutes."]}}